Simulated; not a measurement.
{"formula": "Na3Fe2O6", "space_group": "C2", "property": "Bader charges", "method": {"name": "r²SCAN+U (U = 2.5 eV on Fe), with Bader's analysis of the density", "program": "our DFT code", "known_error": "In our tests on over 100 crystals, our DFT code's and VASP's mean charges of an element differed by 0.01 e in the median, and by about 0.3 e at most, in perchlorates, where our DFT code's match a calculation with all the electrons."}, "notes": ["A Bader charge is not an oxidation state: in a salt it's usually smaller, and in an alloy it also counts how the atoms share the space.", "Our own script averages the atoms' charges, and gives any maximum of the density on a bond between two like atoms of a non-metal or metalloid to those atoms.", "The remaining notes are on the crystal's structure and ground state.", "In our tests on oxides, the gap in r²SCAN with a U missed measured ones by 0.5 eV on average, and was about as often too wide as too narrow.", "r²SCAN+U can choose the wrong magnetic order, or give one to a crystal that really has none."], "structure": {"cell": {"a": 5.138, "b": 8.982, "c": 5.736, "beta": 108.46}, "sites": [["Na", "2a", 0, 0, 0], ["Na", "2a", 0, 0.3423, 0], ["Na", "2b", 0, 0.8427, 0.5], ["Fe", "2b", 0, 0.1734, 0.5], ["Fe", "2b", 0, 0.5111, 0.5], ["O", "4c", 0.1885, 0.3585, 0.694], ["O", "4c", 0.2252, 0.5334, 0.3029], ["O", "4c", 0.2312, 0.1556, 0.3113]], "relaxed_in": "r²SCAN+U (U = 2.5 eV on Fe)", "starting_structure": "a calculated one from the Open Quantum Materials Database"}, "values": {"mean_charges_e": {"Na": 0.87, "Fe": 1.95, "O": -1.09}, "mean_basin_volumes_Å3": {"Na": 7.9, "Fe": 6.8, "O": 14.6}}, "ground_state": {"method": "r²SCAN+U", "program": "our DFT code", "energy_above_hull_meV_per_atom": 78, "magnetic_order": "antiferromagnetic"}, "run_times": {"this_property": ["Our DFT code, r²SCAN+U single point with Bader charges (22 atoms, 180 k-points, spin-polarised): 50 s on 16 vCPUs (Intel Xeon)."]}}